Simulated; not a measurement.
{"formula": "Cu3Al", "space_group": "R-3m", "property": "optical response and colour of a metal", "method": {"name": "r²SCAN", "program": "dft", "known_error": "In our tests on 21 metals, its reflectance near 633 nm missed the measured one by 4 percentage points in the median, but by 19 to 28 in copper, TiN and AuAl₂, and in an earlier test by 38 in VN."}, "notes": ["The spectrum is that of independent particles, without local fields or spin–orbit coupling. The free electrons' damping isn't calculated, but taken as 0.1 eV. The transitions between bands are smeared by 0.1 eV, and their lifetimes, which would smooth peaks and dips, are left out.", "A reflectance is a flat surface's at normal incidence, and the colour is that of its mirror reflection in daylight. They and ε are means over polarisations. The film is free-standing and has that mean ε, and the sunlight is AM1.5G. The sphere is far smaller than the wavelength, and a value for a range is a mean over photon energy. The dip is the lowest clear local minimum from 390 to 750 nm, and its place is only rough.", "r²SCAN puts the filled d bands of Cu too high, so any transitions from them begin too low, in a true metal by some tenths of an eV.", "The lowest plasmon is taken as the first energy at which ε₁ rises through zero with an ε₂ under 2, or under 5 if that zero is sharp. The strongest peak of energy loss can lie far higher. Over 8 eV ε₁ often grazes zero, so the plasmon can be many eV wide, and another zero could have counted. Its energy hasn't been tested against measurement."], "structure": {"cell": {"a": 8.124, "c": 2.564}, "sites": [["Cu", "9d", 0.5, 0, 0.5], ["Al", "3b", 0, 0, 0.5]], "relaxed_in": "r²SCAN", "starting_structure": "a calculated one from the Alexandria database"}, "values": {"unscreened_plasma_energy_of_free_electrons_eV": 7.97, "least_unscreened_plasma_energy_over_polarisations_eV": 7.91, "polarisation_of_plasmon_and_onset": "none, as they are those of the mean ε", "lowest_plasmon_eV": 15.0, "interband_onset_eV": null, "reflectance_percent": {"450 nm": 42, "550 nm": 49, "633 nm": 77, "650 nm": 81}, "permittivity_at_633_nm": {"ε1": -10, "ε2": 5.2}, "dip_in_reflectance": {"wavelength_nm": 470, "reflectance_percent": 41}, "interband_ε2": {"0.5 eV": 28, "0.75 eV": 28, "1 eV": 21, "1.25 eV": 19, "1.5 eV": 8.6, "2 eV": 4.5, "3 eV": 13, "5 eV": 7.9}, "plasmonic_quality_−ε1/ε2_at_633_nm": 1.9, "colour_CIELAB": {"L*": 78, "a*": 15, "b*": 12, "C*": 19}, "sunlight_absorbed_by_an_opaque_piece_percent": 26, "daylight_through_a_10_nm_film_percent": 48, "width_of_hyperbolic_range_eV": 0.0, "absorption_of_a_small_sphere_in_water_um2_per_um3": {"400 to 700 nm": 25, "700 to 1350 nm": 2.0}, "mean_interband_ε2_from_800_to_2500_nm": 21}, "ground_state": {"method": "r²SCAN", "program": "dft", "energy_above_hull_meV_per_atom": 91, "magnetic_order": "none"}, "notes_on_the_results": {"notes": ["The free electrons' plasma energy is 7.97 eV (7.9 across c and 8.1 along c). The mean ε₁ first rises through zero at 2.58 eV, but with an ε₂ of 9.2 that is too damped to count as a plasmon. The lowest zero that is sharp, or has little loss, is the plasmon at 15.00 eV.", "Up to 8 eV, the mean ε₂ of the transitions between bands has a local peak of 13 at 3.1 eV. It is already over 1 at 0.3 eV, the lowest energy that is looked at, so no onset is given. A clear window, in which it stays under 1 just above the plasmon, is looked for only where the plasmon lies under 5 eV.", "At 633 nm, depending on the polarisation, it reflects 77% across c and 79% along c, a contrast of 2 points.", "Between 0.5 and 5 eV, a small sphere of it in water absorbs with its most prominent peak at 2.12 eV, where its cross-section for each volume is 34 μm² per μm³ and ε is −3.4 + 4.8i for the polarisation that absorbs most. By 5 eV that cross-section has risen further, to 63. The sphere's plasmon needs ε₁ near −3.5 and a small ε₂.", "From 2.76 eV to 3.00 eV, ε₁ is negative for one polarisation and positive for another, and that is the widest of several such stretches. But to count as hyperbolic it has to be larger in size than ε₂ in both, and no such range is 0.05 eV wide. Within that stretch it comes nearest at 2.89 eV, where ε is 0.96 + 12i across c and −0.89 + 12i along c.", "The remaining notes are on the crystal's structure and ground state.", "The crystal lies 91 meV per atom above another structure of this formula, one from the Materials Project in space group Pmmn."]}, "run_times": {"this_property": ["r²SCAN single point with independent-particle optics (4 atoms, 1,458 k-points, 48 bands, k·p interpolation between the k-points): 36 s on 4 vCPUs (AMD EPYC)."]}}